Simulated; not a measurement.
{"formula": "SmBiW2O9", "space_group": "Pnma", "property": "a calculation that gave no result", "of": "the f ion's valence, multiplet and levels, and the gap that they leave", "method": {"name": "the Hubbard-I limit, starting from the crystal as relaxed in r²SCAN", "program": "Elk 10.2.4", "in_general": "All-electron PBEsol holds the f electrons in the core. Half an electron more or fewer gives the energy to gain or lose one. The free ion's multiplets are added, scaled to the lanthanides' measured spectra and ionisation energies (NIST). Mixing, crystal field and relaxation are left out. The loss energy is within 0.4 eV of EuO's and Ce₂O₃'s measured gaps, the gain energy 1 eV under Eu₂O₃'s (arXiv:1203.6771, cond-mat/0503667). Elk gives the crystal's levels, Quantum ESPRESSO 7.5 the free ion's level and orbital, and TRIQS its multiplets. Our own scripts integrate the orbital's repulsion, add these up and choose the valence.", "caveats": ["Our PAW files hold the 4f electrons of Sm in the core, as those of a trivalent ion, so its 4f moments and levels are left out unless a method treats that shell by name."]}, "notes": ["Its times may leave out other runs that it had begun."], "structure": {"cell": {"a": 32.444, "b": 5.67, "c": 4.005}, "sites": [["Sm", "4c", 0.167, 0.25, 0.2313], ["Bi", "4c", 0.0273, 0.25, 0.8032], ["W", "4c", 0.2938, 0.25, 0.2962], ["W", "4c", 0.422, 0.25, 0.7955], ["O", "4c", 0.24, 0.25, 0.2226], ["O", "4c", 0.2978, 0.25, 0.7402], ["O", "4c", 0.4277, 0.25, 0.2397], ["O", "8d", 0.0284, 0.5228, 0.2332], ["O", "8d", 0.1114, 0.5041, 0.2325], ["O", "8d", 0.1789, 0.0237, 0.7271]], "relaxed_in": "r²SCAN", "starting_structure": "a measured one from the Crystallography Open Database"}, "notes_on_the_results": {"notes": ["It stopped with an error."]}, "run_times": {"this_calculation": ["Elk, PBEsol all-electron ground state with f electrons in the core, unfinished (52 atoms): 76 min on 32 vCPUs (AMD EPYC).", "Elk, PBEsol all-electron ground state with f electrons in the core (52 atoms): 7.4 h on 16 vCPUs (Intel Xeon).", "Together these used 158 vCPU-hours."]}}